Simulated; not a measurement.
{"formula": "Ag2ZnGeS4", "space_group": "I-4", "property": "self-trapping of a carrier as a small polaron", "of": {"carrier": "hole"}, "method": {"name": "r²SCAN supercell at one k-point, searched from several distortions in PBEsol, with the carrier's self-interaction avoided by taking its energy from an orbital of the distorted, neutral cell and its forces from a run with a twentieth of it", "program": "VASP 6.6.1, with our DFT code for the permittivities", "known_error": "In 34 cases in oxides and halides, of which only three were free holes, it agreed with measurement on whether a carrier traps itself."}, "notes": ["A starting distortion around a single atom was calculated for S and Ag, and for no other element.", "Only a few of the crystal's bonds and sites were distorted, so a trap elsewhere isn't ruled out.", "The remaining notes are on the crystal's structure and ground state.", "r²SCAN puts Cu's and Ag's filled d levels too high, so such a compound's gap is typically 0.6 to 1.1 eV too narrow, and can close."], "structure": {"cell": {"a": 5.743, "c": 10.414}, "sites": [["Ag", "2a", 0, 0, 0], ["Ag", "2c", 0, 0.5, 0.25], ["Zn", "2b", 0, 0, 0.5], ["Ge", "2d", 0, 0.5, 0.75], ["S", "8g", 0.2101, 0.2598, 0.6275]], "relaxed_in": "r²SCAN", "starting_structure": "a calculated one from the Materials Project"}, "values": {"trapping_energy_eV": 0.0}, "ground_state": {"method": "r²SCAN", "program": "our DFT code", "energy_above_hull_meV_per_atom": 0, "magnetic_order": "none"}, "notes_on_the_results": {"notes": ["The supercell has 48 atoms, and its images lie 10.5 Å apart. In that cell, at one mean-value k-point, away from Γ, VASP relaxed five starting distortions with PBEsol, in which none bound the hole, and then the likeliest of them with r²SCAN. In r²SCAN, at that k-point, the undistorted cell's highest filled orbital is 50% on S and 47% on Ag, counting only what lies within spheres about the atoms.", "No self-trapped hole was found. From the likeliest starting structure it spread too far to count as localised in both functionals, even when the forces that it exerts on the atoms were artificially increased. So the trapping energy is given as 0. A large polaron, wider than the cell, isn't ruled out."]}, "run_times": {"this_property": ["Our DFT code, r²SCAN single point (8 atoms, 4×4×4 k-mesh): 9 s on 4 vCPUs (Intel Xeon Platinum 8375C).", "Our DFT code, r²SCAN DFPT Γ-point phonons, permittivity and Born charges with their ground state (8 atoms, 128 k-points, further k-points of its own for the field's response): 2.9 min on 4 vCPUs (Intel Xeon Platinum 8375C).", "pydefect, finite-size charge corrections: 2 s on 4 vCPUs (AMD EPYC)."]}}